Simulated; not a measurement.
{"formula": "Mg2CdZn2S5", "space_group": "I-4m2", "property": "Bader charges", "method": {"name": "r²SCAN, with Bader's analysis of the density", "program": "our DFT code", "known_error": "In our tests on over 100 crystals, our DFT code's and VASP's mean charges of an element differed by 0.01 e in the median, and by about 0.3 e at most, in perchlorates, where our DFT code's match a calculation with all the electrons."}, "notes": ["Sites are numbered by element in the order of the structure's list, and are given only where an element's atoms differ by 0.05 e or more.", "A Bader charge is not an oxidation state: in a salt it's usually smaller, and in an alloy it also counts how the atoms share the space.", "Our own script averages the atoms' charges, and gives any maximum of the density on a bond between two like atoms of a non-metal or metalloid to those atoms.", "The remaining notes are on the crystal's structure and ground state.", "The gap in r²SCAN is typically 20 to 30% too narrow, by our tests."], "structure": {"cell": {"a": 3.944, "c": 28.142}, "sites": [["Mg", "4e", 0, 0, 0.393], ["Cd", "2a", 0, 0, 0], ["Zn", "4e", 0, 0, 0.2041], ["S", "2c", 0, 0.5, 0.25], ["S", "4f", 0, 0.5, 0.0562], ["S", "4f", 0, 0.5, 0.6581]], "relaxed_in": "r²SCAN", "starting_structure": "a calculated one, made by putting other elements into a structure from the Materials Project or the Crystallography Open Database and relaxing it with the learned potential PET-OMat"}, "values": {"mean_charges_e": {"Mg": 1.67, "Cd": 0.94, "Zn": 0.97, "S": -1.24}, "charges_of_unlike_sites_e": {"S1": -0.97, "S2": -1.31, "S3": -1.32}, "mean_basin_volumes_Å3": {"Mg": 6.3, "Cd": 20.1, "Zn": 13.5, "S": 31.8}}, "ground_state": {"method": "r²SCAN", "program": "our DFT code", "energy_above_hull_meV_per_atom": 26, "magnetic_order": "none"}, "run_times": {"this_property": ["Our DFT code, r²SCAN single point with Bader charges (10 atoms, 200 k-points): 20 s on 4 vCPUs (Intel Xeon)."]}}